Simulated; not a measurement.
{"formula": "Ca4Pd3Ag2", "space_group": "C2/m", "property": "Bader charges", "method": {"name": "r²SCAN, with Bader's analysis of the density", "program": "our DFT code", "known_error": "In our tests on over 100 crystals, our DFT code's and VASP's mean charges of an element differed by 0.01 e in the median, and by about 0.3 e at most, in perchlorates, where our DFT code's match a calculation with all the electrons."}, "notes": ["Sites are numbered by element in the order of the structure's list, and are given only where an element's atoms differ by 0.05 e or more.", "A Bader charge is not an oxidation state: in a salt it's usually smaller, and in an alloy it also counts how the atoms share the space.", "Our own script averages the atoms' charges, and gives any maximum of the density on a bond between two like atoms of a non-metal or metalloid to those atoms.", "Electrons between the atoms, as in an electride, count as an atom's unless the density has a maximum there."], "structure": {"cell": {"a": 10.159, "b": 4.756, "c": 8.63, "beta": 99.61}, "sites": [["Ca", "4i", 0.0782, 0, 0.3413], ["Ca", "4i", 0.3579, 0, 0.0995], ["Pd", "2a", 0, 0, 0], ["Pd", "4i", 0.3695, 0, 0.4391], ["Ag", "4i", 0.2369, 0, 0.7092]], "relaxed_in": "r²SCAN", "starting_structure": "a calculated one from the Alexandria database"}, "values": {"mean_charges_e": {"Ca": 1.34, "Pd": -1.25, "Ag": -0.82}, "charges_of_unlike_sites_e": {"Pd1": -1.78, "Pd2": -0.98}, "mean_basin_volumes_Å3": {"Ca": 14.6, "Pd": 30.0, "Ag": 28.6}}, "ground_state": {"method": "r²SCAN", "program": "our DFT code", "energy_above_hull_meV_per_atom": 89, "magnetic_order": "none"}, "run_times": {"this_property": ["Our DFT code, r²SCAN single point with Bader charges (9 atoms, 450 k-points): 11 s on 16 vCPUs (AMD EPYC)."]}}